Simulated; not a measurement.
{"formula": "Sr2Zn5Sn", "space_group": "Cmcm", "property": "optical response and colour of a metal", "method": {"name": "r²SCAN", "program": "dft", "known_error": "In our tests on 21 metals, its reflectance near 633 nm missed the measured one by 4 percentage points in the median, but by 19 to 28 in copper, TiN and AuAl₂, and in an earlier test by 38 in VN."}, "notes": ["The spectrum is that of independent particles, without local fields or spin–orbit coupling. The free electrons' damping isn't calculated, but taken as 0.1 eV. The transitions between bands are smeared by 0.1 eV, and their lifetimes, which would smooth peaks and dips, are left out.", "A reflectance is a flat surface's at normal incidence, and the colour is that of its mirror reflection in daylight. They and ε are means over polarisations. The film is free-standing and has that mean ε, and the sunlight is AM1.5G. The sphere is far smaller than the wavelength, and a value for a range is a mean over photon energy. The dip is the lowest clear local minimum from 390 to 750 nm, and its place is only rough.", "The lowest plasmon is taken as the first energy at which ε₁ rises through zero with an ε₂ under 2, or under 5 if that zero is sharp. The strongest peak of energy loss can lie far higher. Over 8 eV ε₁ often grazes zero, so the plasmon can be many eV wide, and another zero could have counted. Its energy hasn't been tested against measurement."], "values": {"unscreened_plasma_energy_of_free_electrons_eV": 3.29, "least_unscreened_plasma_energy_over_polarisations_eV": 2.75, "polarisation_of_plasmon_and_onset": "along c", "lowest_plasmon_eV": 11.52, "interband_onset_eV": null, "reflectance_percent": {"450 nm": 51, "550 nm": 61, "633 nm": 58, "650 nm": 57}, "permittivity_at_633_nm": {"ε1": -1.4, "ε2": 20}, "dip_in_reflectance": {"wavelength_nm": 450, "reflectance_percent": 51}, "interband_ε2": {"0.5 eV": 68, "0.75 eV": 53, "1 eV": 41, "1.25 eV": 28, "1.5 eV": 20, "2 eV": 21, "3 eV": 11, "5 eV": 4.4}, "plasmonic_quality_−ε1/ε2_at_633_nm": 0.07, "colour_CIELAB": {"L*": 82, "a*": -4, "b*": 7, "C*": 8}, "sunlight_absorbed_by_an_opaque_piece_percent": 38, "daylight_through_a_10_nm_film_percent": 23, "width_of_hyperbolic_range_eV": 0.0, "absorption_of_a_small_sphere_in_water_um2_per_um3": {"400 to 700 nm": 19, "700 to 1350 nm": 5.5}, "mean_interband_ε2_from_800_to_2500_nm": 40}, "structure": {"cell": {"a": 4.622, "b": 16.759, "c": 9.271}, "sites": [["Sr", "4a", 0, 0, 0], ["Sr", "4c", 0, 0.2047, 0.25], ["Zn", "4c", 0, 0.3972, 0.25], ["Zn", "8f", 0, 0.1846, 0.6111], ["Zn", "8f", 0, 0.343, 0.509], ["Sn", "4c", 0, 0.5607, 0.25]], "relaxed_in": "r²SCAN", "starting_structure": "a guess, made by putting other elements into a structure that a learned potential had relaxed, and scaling its cell"}, "ground_state": {"method": "r²SCAN", "program": "dft", "energy_above_hull_meV_per_atom": 70, "magnetic_order": "none"}, "notes_on_the_results": {"notes": ["The free electrons' plasma energy is 3.29 eV (3.3 along a, 2.8 along b and 3.7 along c). The plasmon is given for light polarised along c, where the crystal conducts best. That polarisation's ε₁ first rises through zero at 2.66 eV, but with an ε₂ of 8.0 that is too damped to count as a plasmon. The lowest zero that is sharp, or has little loss, is the plasmon at 11.52 eV.", "For light polarised along c, the ε₂ of the transitions between bands is already over 1 at 0.3 eV, the lowest energy that is looked at, so no onset is given. A clear window, in which it stays under 1 just above the plasmon, is looked for only where the plasmon lies under 5 eV.", "At 633 nm, by axis, ε is −1.0 + 23i along a, 4.3 + 25i along b and −7.5 + 13i along c. Depending on the polarisation, it reflects 57% along a, 55% along b and 61% along c, a contrast of 6 points.", "The absorption of a small sphere of it in water has no strong, clear peak between 0.5 and 5 eV, but rises to 118 μm² per μm³ by 5 eV. The sphere's plasmon needs ε₁ near −3.5 and a small ε₂.", "From 1.55 eV to 2.05 eV, ε₁ is negative for one polarisation and positive for another, and that is the widest of several such stretches. But to count as hyperbolic it has to be larger in size than ε₂ in both, and no such range is 0.05 eV wide. Within that stretch it comes nearest at 1.92 eV, where ε is −0.37 + 23i along a, 4.5 + 23i along b and −8.1 + 13i along c."]}, "run_times": {"this_property": ["r²SCAN single point with independent-particle optics (16 atoms, 192 k-points, 96-point k-mesh for the optics, 217 bands, k·p interpolation between the k-points): 62 s on 16 vCPUs (Intel Xeon)."]}}